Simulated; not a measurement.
{"formula": "C15H9F5N2O3", "space_group": "P-1", "property": "Bader charges", "method": {"name": "r²SCAN+rVV10, with Bader's analysis of the density", "program": "our DFT code", "known_error": "In our tests on over 100 crystals, our DFT code's and VASP's mean charges of an element differed by 0.01 e in the median, and by about 0.3 e at most, in perchlorates, where our DFT code's match a calculation with all the electrons."}, "notes": ["Sites are numbered by element in the order of the structure's list, and are given only where an element's atoms differ by 0.05 e or more.", "A Bader charge is not an oxidation state: in a salt it's usually smaller, and in an alloy it also counts how the atoms share the space.", "Our own script averages the atoms' charges, and gives any maximum of the density on a bond between two like atoms of a non-metal or metalloid to those atoms.", "The remaining notes are on the crystal's structure and ground state.", "In a crystal of molecules, the gap in r²SCAN+rVV10 was typically 35 to 45% narrower than by G₀W₀ in our tests."], "structure": {"cell": {"a": 4.634, "b": 12.943, "c": 12.829, "alpha": 63.2, "beta": 85.23, "gamma": 84.36}, "sites": [["C", "2i", 0.0293, -0.0049, 0.2385], ["C", "2i", 0.023, 0.4138, 0.6834], ["C", "2i", 0.057, 0.2665, 0.6174], ["C", "2i", 0.0746, 0.2068, 0.1135], ["C", "2i", 0.1467, 0.7921, 0.2924], ["C", "2i", 0.1441, 0.1075, 0.2156], ["C", "2i", 0.1458, 0.3701, 0.6079], ["C", "2i", 0.1683, 0.223, 0.5305], ["C", "2i", 0.1906, 0.6407, 0.232], ["C", "2i", 0.192, 0.3114, 0.0832], ["C", "2i", 0.2765, 0.7462, 0.2181], ["C", "2i", 0.3284, 0.1192, 0.2893], ["C", "2i", 0.3837, 0.3192, 0.1566], ["C", "2i", 0.4498, 0.2227, 0.2608], ["C", "2i", 0.4942, 0.8114, 0.1235], ["H", "2i", -0.013, 0.2094, 0.4897], ["H", "2i", 0.2814, 0.6024, 0.1758], ["H", "2i", 0.304, 0.2857, 0.4627], ["H", "2i", 0.3069, 0.4171, 0.5414], ["H", "2i", 0.2967, 0.1405, 0.5706], ["H", "2i", 0.3232, 0.1684, 0.8419], ["H", "2i", 0.3956, 0.8937, 0.0594], ["H", "2i", 0.4393, 0.9188, 0.2629], ["H", "2i", 0.4223, 0.2395, 0.9219], ["O", "2i", -0.0052, 0.5651, 0.7331], ["O", "2i", 0.2254, 0.0092, 0.7785], ["O", "2i", 0.3302, 0.5634, 0.6058], ["N", "2i", 0.1225, 0.5216, 0.6735], ["N", "2i", 0.2246, 0.9023, 0.2742], ["F", "2i", 0.0977, 0.7976, 0.9625], ["F", "2i", 0.1285, 0.4026, 0.9824], ["F", "2i", 0.3935, 0.0297, 0.3914], ["F", "2i", 0.3668, 0.7708, 0.6685], ["F", "2i", 0.5048, 0.4175, 0.1269]], "relaxed_in": "r²SCAN+rVV10", "starting_structure": "a measured one from the Crystallography Open Database"}, "values": {"mean_charges_e": {"C": 0.37, "H": 0.11, "O": -0.74, "N": -0.48, "F": -0.67}, "charges_of_unlike_sites_e": {"C1": 1.56, "C2": 0.21, "C3": 0.03, "C4": 0.6, "C5": 0.37, "C6": 0.07, "C7": 0.01, "C8": -0.02, "C9": 0.02, "C10": 0.65, "C11": 0.02, "C12": 0.63, "C13": 0.68, "C14": 0.67, "C15": -0.01, "H1": 0.05, "H2": 0.11, "H3": 0.06, "H4": 0.13, "H5": 0.05, "H6": 0.05, "H7": 0.04, "H8": 0.51, "H9": 0.03, "O1": -0.48, "O2": -1.24, "O3": -0.5, "N1": 0.36, "N2": -1.32}, "mean_basin_volumes_Å3": {"C": 8.8, "H": 5.9, "O": 16.1, "N": 10.2, "F": 15.3}}, "ground_state": {"method": "r²SCAN+rVV10", "program": "our DFT code", "energy_above_hull_meV_per_atom": 400, "magnetic_order": "none"}, "notes_on_the_results": {"notes": ["The basins leave out 3% of the cell, where the density is under 0.001 electrons per bohr³.", "The remaining notes are on the crystal's structure and ground state.", "Its volume ends 7% smaller than in the measured structure from which it began. The calculation leaves out thermal and zero-point expansion."]}, "run_times": {"this_property": ["Our DFT code, r²SCAN+rVV10 single point with Bader charges (68 atoms, 72 k-points): 72 s on 16 vCPUs (Intel Xeon)."]}}